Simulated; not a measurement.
{"formula": "ZrVB4", "space_group": "P6/mmm", "property": "Bader charges", "method": {"name": "r²SCAN, with Bader's analysis of the density", "program": "our DFT code", "known_error": "In our tests on over 100 crystals, our DFT code's and VASP's mean charges of an element differed by 0.01 e in the median, and by about 0.3 e at most, in perchlorates, where our DFT code's match a calculation with all the electrons."}, "notes": ["A Bader charge is not an oxidation state: in a salt it's usually smaller, and in an alloy it also counts how the atoms share the space.", "Our own script averages the atoms' charges, and gives any maximum of the density on a bond between two like atoms of a non-metal or metalloid to those atoms.", "Electrons between the atoms, as in an electride, count as an atom's unless the density has a maximum there."], "structure": {"cell": {"a": 3.076, "c": 6.583}, "sites": [["Zr", "1a", 0, 0, 0], ["V", "1b", 0, 0, 0.5], ["B", "4h", "1/3", "2/3", 0.2731]], "relaxed_in": "r²SCAN", "starting_structure": "a calculated one from the Open Quantum Materials Database"}, "values": {"mean_charges_e": {"Zr": 1.58, "V": 1.34, "B": -0.73}, "mean_basin_volumes_Å3": {"Zr": 11.6, "V": 8.2, "B": 8.5}}, "ground_state": {"method": "r²SCAN", "program": "our DFT code", "energy_above_hull_meV_per_atom": 46, "magnetic_order": "none"}, "run_times": {"this_property": ["Our DFT code, r²SCAN single point with Bader charges (6 atoms, 2,048 k-points): 10 s on 4 vCPUs (AMD EPYC)."]}}